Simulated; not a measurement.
{"formula": "CsK3Br4", "space_group": "Cmmm", "property": "orbital make-up of the electronic states", "method": {"name": "r²SCAN+rVV10, with Löwdin's projections of the states", "program": "our DFT code", "known_error": "In our tests on 61 crystals, our DFT code and VASP agreed within 0.05 eV on a centre and 1 point on a share nine times in ten, but another choice of orbitals often changes a share by 10 to 60% of itself, and typically moves a centre by 0.1 eV, or by 0.3 for an early metal's d and 0.7 for a metal's p."}, "notes": ["Our DFT code projects the states on free atoms' orbitals, made orthogonal by Löwdin's method, and our own script averages over energy, so counts and shares are approximate.", "A shell's centre is the mean energy of the middle 80% of its filled states, over all its element's atoms, and its marks are the means around their 10% and 90% points. Its count includes its share of the bonds, so a formally empty shell has one too.", "Energies are from the valence-band top, and states are counted down to −17 eV. A shell may have gaps between its marks, so its centre is a mean and needn't be a level. Weight in a distant band can pull a mark far out, and the centre too.", "The shares of the highest filled and the lowest empty state are means over any states that are degenerate with them. Those within 0.3 eV can differ, since a flatter band nearby can outweigh that state.", "The empty d shell of Cs isn't projected on, so the other atoms' shares take in part of that weight.", "These states are calculated without spin–orbit coupling, which would split Br 4p and Cs 5p.", "The remaining notes are on the crystal's structure and ground state.", "The gap of a halide in r²SCAN+rVV10 is typically 25 to 35% too narrow, by our tests."], "caution": "Some of these results are doubtful; see the notes after them.", "values": {"filled_shells": {"Cs 5p": {"electrons_per_atom": 6.0, "centre_eV": -6.19, "lower_mark_eV": -6.3, "upper_mark_eV": -6.0}, "K 3p": {"electrons_per_atom": 6.0, "centre_eV": -11.6, "lower_mark_eV": -11.9, "upper_mark_eV": -11.2}, "Br 4p": {"electrons_per_atom": 5.8, "centre_eV": -0.49, "lower_mark_eV": -0.9, "upper_mark_eV": -0.2}}, "shares_within_0.3_eV_of_the_valence_band_top_percent": {"Br 4p": 97, "the rest": 3}, "shares_within_0.3_eV_of_the_conduction_band_bottom_percent": {"Br 4p": 2, "the rest": 98}, "shares_of_the_highest_filled_state_percent": {"Br 4p": 98, "the rest": 2}, "shares_of_the_lowest_empty_state_percent": {"the rest": 100}}, "structure": {"cell": {"a": 9.562, "b": 13.461, "c": 4.733}, "sites": [["Cs", "2a", 0, 0, 0], ["K", "2b", 0.5, 0, 0], ["K", "4f", 0.25, 0.25, 0.5], ["Br", "4h", 0.2697, 0, 0.5], ["Br", "4i", 0, 0.2594, 0]], "relaxed_in": "r²SCAN+rVV10", "starting_structure": "a calculated one from the Alexandria database"}, "ground_state": {"method": "r²SCAN+rVV10", "program": "our DFT code", "energy_above_hull_meV_per_atom": 27, "magnetic_order": "none"}, "notes_on_the_results": {"notes": ["The highest energy at which Cs 5p holds most of the states is −6.10 eV, and the next band begins 4.85 eV above that. The highest energy at which K 3p holds most of the states is −11.15 eV, and the next band begins 4.75 eV above that.", "The rest of the states lies in shells that aren't named, such as most elements' outer s, or in no orbital, as between the atoms. At the conduction-band bottom it is so large that the named shells are a poor description. Most metals' empty p shells aren't projected on, so their neighbours' counts and shares take in part of that weight."]}, "run_times": {"this_property": ["Our DFT code, r²SCAN+rVV10 single point with density of states (8 atoms, 96 k-points, 588-point k-mesh for the density of states): 17 s on 16 vCPUs (Intel Xeon)."]}}